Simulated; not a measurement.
{"step": "CHCHCHCCH* → CHCHCH* + CHC*", "face": "NiAl(100)", "about": "Part of a network of reactions for the thermal atomic layer deposition of NiAl on itself. The slab was cut from the crystal at rev-vdW-DF2's lattice (a = 2.881 Å), and is 8.6 Å thick, with its lowest 57% of atoms held and Al outermost. In rev-vdW-DF2 its surface energy is 26% above that of the lowest face that was tried, (110), at chemical potentials midway between those of the film's equilibria with its two neighbouring solids. In rev-vdW-DF2's tests of this slab with Cl, CO and an adatom, a finer k-mesh than the energies' moved an energy of adsorption by up to 0.02 eV (1.4%), a wider cell (where the site was the same) by 0.007 eV (0.4%), and more held layers by 0.03 eV (1.9%), where the percentages are of those energies' mean size.", "method": "Plane-wave PAW DFT in our DFT code. rev-vdW-DF2 made the structures and vibrations, from starts that learned potentials proposed, and r²SCAN+rVV10, optB88-vdW and RPBE are single points on those structures. optB88-vdW is close kin to rev-vdW-DF2, so their agreement shows little, and RPBE has no dispersion, so it binds large fragments too weakly. A star marks what is adsorbed. Each fragment is alone in its cell on a clean face, where a film that grows is crowded and rough. Energies are electronic, with no zero-point energy unless they say so. The slab is Al48Ni36, with its lowest 48 atoms held, in a cell of 1.00 nm² by 25 Å, with a dipole correction. Its k-mesh is 2×2 shifted for structures and 3×3 shifted for energies, which are extrapolated from a Gaussian smearing of 0.2 eV. Each energy had a search for lower electronic states. rev-vdW-DF2's also tested for a magnet, and the other methods have spin only where it found one. Wavenumbers are with the slab held still, so by the reduced mass the stretch of a bond to one of its atoms is too low, by up to about half where that atom is much the lighter. Reactants and products are each at their lowest found, and apart, from runs that aren't among those timed here. Atoms count as bonded within 1.22 times the sum of their covalent radii plus 0.1 Å, and hollows of different stacking aren't told apart.", "search": "The learned potential PET-MAD began 18 scans and 40 guesses with the bonds half made, and refined the lowest, which it also tried at 24 other places. Another learned potential climbed from 32 copies of the lowest tops. DFT tried 2 of the lowest paths, and a lower one may exist. Moves between sites and conformers are taken to be faster than the step. One calculator jumped between all these structures, which is the likely cause of any warning on its trajectory's energy.", "known_errors": ["Against 15 barriers of small molecules on Ru, Rh, Ir and NiAl, derived from measurements (three are those of functionals that match molecular beams, one of them RPBE), the mean absolute error was 0.41 eV (46% of the mean size) in rev-vdW-DF2, 0.50 (55%) in r²SCAN+rVV10, 0.35 (39%) in optB88-vdW and 0.16 (18%) in RPBE. On average rev-vdW-DF2 put the 7 from the gas 0.56 eV (77%) too low, the 5 splittings on the surface 0.29 eV (31%) too low and the 3 recombinations 0.28 eV (22%) too high. In rev-vdW-DF2, 29 differences between them of over 0.2 eV (0.87 on average) were 58% off, and 86% had the right sign. So rev-vdW-DF2 missed our pass mark (0.2 eV and 25%, with differences under 50% off and 85% right in sign). RPBE met it. Trends between faces are barely tested. No measured case had a halogen, a precursor or a large ligand, or was on Mo or a silicide.", "A random 162 steps were searched again on PET-MAD alone, about three times as hard and from another seed. In rev-vdW-DF2 its top was over 0.1 eV lower (about 14% of a typical barrier) in 24, and that much higher in 11. Only 10 of the lower ones were converged saddles that lead to the products, and those were at most 0.5 eV lower.", "As a test of the program alone, VASP made r²SCAN+rVV10 single points on the same structures for 1099 steps of smaller fragments without spin. Its barriers differed from our DFT code's by a mean 0.004 eV (0.6% of their mean size), and by at most 0.03."], "outcome": "The top is a saddle that was converged on DFT's forces, with a negative curvature along its mode. DFT relaxations from its two sides gave the structures before and after it. Those could stop at 0.05 eV/Å, so either may be a shelf and no true minimum.", "top_above_the_reactants_eV": {"rev-vdW-DF2": 1.44, "r²SCAN+rVV10": 1.39, "optB88-vdW": 1.45, "RPBE": 1.62, "range": "0.23 eV, 16% of their mean size (0.06 eV without RPBE)"}, "reaction_energy_eV": {"rev-vdW-DF2": -0.14, "r²SCAN+rVV10": -0.28, "optB88-vdW": -0.16, "RPBE": 0.02, "range": "0.30 eV, 200% of their mean size (0.14 eV without RPBE)", "signs": "too near zero to tell"}, "rates": {"about": "By transition-state theory, at kT/h over the highest in free energy of the top and the two sides, with no tunnelling, diffusion or count of equivalent paths. Where two fragments meet, a constant is per site, and is to be multiplied by both coverages. The adsorbate's atoms vibrate harmonically on a rigid slab, with imaginary modes and those under 50 cm⁻¹ raised to that, which understates the entropy of what is loosely bound.", "°C": [200, 300, 400], "forward": {"rev-vdW-DF2_zero_point_change_to_the_top_eV": -0.07, "rev-vdW-DF2_prefactor_over_the_top_at_300_°C_per_s": "4.6e+12", "log10_rate_constant_per_s": {"rev-vdW-DF2": [-2.1, 0.5, 2.4], "r²SCAN+rVV10": [-1.5, 1.0, 2.8], "optB88-vdW": [-2.1, 0.5, 2.4], "RPBE": [-4.0, -1.0, 1.1], "range": [2.5, 2.0, 1.7], "range_without_RPBE": [0.6, 0.5, 0.4]}}, "backward": {"rev-vdW-DF2_zero_point_change_to_the_top_eV": -0.01, "rev-vdW-DF2_prefactor_over_the_top_at_300_°C_per_s": "4.3e+12", "log10_rate_constant_per_s": {"rev-vdW-DF2": [-4.1, -1.2, 0.9], "r²SCAN+rVV10": [-5.1, -2.0, 0.2], "optB88-vdW": [-4.5, -1.5, 0.7], "RPBE": [-4.3, -1.4, 0.7], "range": [1.0, 0.8, 0.7], "range_without_RPBE": [1.0, 0.8, 0.7]}}}, "in_rev-vdW-DF2": {"apart": {"CHCHCHCCH*": "C to 2 Al (×3)", "CHCHCH*": "C to 2 Al (×2)", "CHC*": "C to 4 Al and 1 Ni; C to 2 Al"}, "along_the_path": {"before": {"eV_against_the_top_on_the_structures_mesh": -1.47, "parting_C3–C4_Å": 1.43, "bonded": "C to 2 Al (×3); C to 1 Al"}, "top": {"eV_against_the_top_on_the_structures_mesh": 0.0, "parting_C3–C4_Å": 2.21, "bonded": "C to 2 Al (×2); C to 3 Al and 1 Ni; C to 1 Al"}, "after": {"eV_against_the_top_on_the_structures_mesh": -0.12, "parting_C3–C4_Å": 2.75, "bonded": "C to 2 Al (×2); C to 4 Al and 1 Ni; C to 1 Al"}}, "at_the_top": {"bonds_to_the_slab_Å": {"C1–Al(s)": [2.02, 2.08], "C3–Al(s)": [1.92, 2.26, 2.33], "C3–Ni(s)": [2.3], "C4–Al(s)": [1.98], "C8–Al(s)": [2.05, 2.07]}, "own_bonds_Å": {"C1–H2": 1.1, "C1–C3": 1.42, "C4–H5": 1.09, "C4–C6": 1.38, "C6–H7": 1.1, "C6–C8": 1.45, "C8–H9": 1.1}, "bader_charge_e": -4.01, "bader_charges_e": {"C1": -1.07, "H2": 0.04, "C3": -1.15, "C4": -0.65, "H5": 0.02, "C6": -0.04, "H7": 0.02, "C8": -1.18, "H9": -0.0}, "work_function_eV": {"clean": 4.22, "with_it": 4.13}, "d_band_centre_of_the_bonded_atoms_when_clean_eV": -1.98, "largest_move_of_a_slab_atom_Å": 0.21, "wavenumbers_cm-1": "302i 168 195 265 292 322 396 403 447 469 515 646 716 747 798 924 996 1011 1108 1167 1208 1265 1400 2943 2964 2973 3036", "structure_Å": "C1 0.00 0.00 1.43; H2 0.07 -0.24 2.50; C3 -1.21 0.48 0.85; C4 -1.70 2.36 1.91; H5 -0.92 2.19 2.66; C6 -2.96 2.65 2.39; H7 -3.06 2.73 3.48; C8 -4.17 2.95 1.64; H9 -4.97 3.34 2.29; Al(s) -0.30 -1.48 0.00; Al(s) 1.29 0.86 0.12; Ni(s) -0.79 0.58 -1.40; Al(s) -1.21 2.58 0.00; Al(s) -2.87 0.11 -0.04; Al(s) -5.06 1.86 0.13; Al(s) -3.66 4.13 0.04"}}, "run_times": ["a search for a fragment's poses with the learned potential PET-MAD (93 atoms): 1,117 s on 16 vCPUs (Intel Xeon).", "a search for a step's saddles with the learned potential PET-MAD (93 atoms): 613 s on 16 vCPUs (AMD EPYC).", "rev-vdW-DF2 search for a saddle and its ends in our DFT code, with the learned potential PET-MAD choosing the steps (93 atoms): 802 s on 16 vCPUs (Intel Xeon).", "rev-vdW-DF2 relaxation of a slab in our DFT code (84 atoms): 53 s on 16 vCPUs (Intel Xeon).", "rev-vdW-DF2 single point on a slab in our DFT code, with a search for lower electronic states, 3 runs (84 to 93 atoms): 25 to 782 s each on 16 vCPUs (AMD EPYC, Intel Xeon).", "r²SCAN+rVV10 single point on a slab in our DFT code, with a search for lower electronic states, 2 runs (84 to 93 atoms): 116 to 214 s each on 16 vCPUs (AMD EPYC, Intel Xeon).", "optB88-vdW single point on a slab in our DFT code, with a search for lower electronic states, 2 runs (84 to 93 atoms): 37 to 76 s each on 16 vCPUs (AMD EPYC, Intel Xeon).", "RPBE single point on a slab in our DFT code, with a search for lower electronic states, 2 runs (84 to 93 atoms): 58 to 68 s each on 16 vCPUs (Intel Xeon).", "searches for saddles and their ends with a learned potential, and not DFT (93 atoms): 15 s on one shared H100.", "rev-vdW-DF2 force constants of an adsorbate by finite differences in our DFT code, 2 runs (93 atoms): 671 to 796 s each on 16 vCPUs (Intel Xeon)."]}